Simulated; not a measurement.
{"formula": "KLiSe2", "space_group": "I-42d", "property": "electric field gradients and quadrupole couplings", "method": {"name": "r²SCAN+rVV10", "program": "dft", "known_error": "In our tests on 74 crystals, 83 quadrupole couplings of various elements lay typically 10% from the measured ones, and within 25% four times in five, though small ones can be far off."}, "notes": ["The gradients are for atoms at rest. Vzz is the tensor's principal value of largest size. A coupling is the size of eQVzz/h, for the isotope's tabulated quadrupole moment Q (Stone, IAEA, INDC(NDS)-0833, 2021)."], "caution": "Some of these results are doubtful; see the notes after them.", "structure": {"cell": {"a": 5.242, "c": 16.384}, "sites": [["K", "4a", 0, 0, 0], ["Li", "4b", 0, 0, 0.5], ["Se", "8d", 0.4389, 0.25, 0.125]], "relaxed_in": "r²SCAN+rVV10", "starting_structure": "a calculated one from the Alexandria database"}, "values": {"sites": {"K": {"Vzz_1e21_V_per_m2": -0.18, "asymmetry": 0.0, "isotope": "39K", "quadrupole_coupling_size_MHz": 0.263, "highest_NQR_line_MHz": 0.132}, "Li": {"Vzz_1e21_V_per_m2": -0.09, "asymmetry": 0.0, "Vzz_axis": "along c", "isotope": "7Li", "quadrupole_coupling_size_MHz": 0.09, "highest_NQR_line_MHz": 0.045}, "Se": {"Vzz_1e21_V_per_m2": 51.5, "asymmetry": 0.16}}}, "ground_state": {"method": "r²SCAN+rVV10", "program": "dft", "energy_above_hull_meV_per_atom": 115, "magnetic_order": "none"}, "notes_on_the_results": {"notes": ["At K and Se, a coarser mesh of k-points may change the gradient by up to a quarter, or by 0.04 × 10²¹ V/m² where it is small.", "The remaining notes are on the crystal's structure and ground state.", "The ground state's bands, in r²SCAN+rVV10, touch or overlap only slightly, and that functional can close a real gap."]}, "run_times": {"this_property": ["r²SCAN+rVV10 single point with electric field gradients, 2 runs (8 atoms): 9 s (1,944 k-points) and 41 s (864 k-points) on 16 vCPUs."]}}